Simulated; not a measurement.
{"formula": "MgAl2O4", "space_group": "Fd-3m", "property": "band gap under pressure", "method": {"name": "r²SCAN, from cells of slightly less and more volume with the shape and atoms relaxed, at 0 K", "program": "dft", "known_error": "In our tests of r²SCAN on nine mostly stiff crystals without moments, the gap's dE/d ln V was on average 1.0 eV from the measured one and its dE/dP 7 meV per GPa, though a soft crystal's error per GPa can be many times that."}, "notes": ["The remaining notes are on the crystal's structure and ground state.", "The gap in r²SCAN is typically 20 to 30% too narrow, by our tests."], "values": {"gap_slope_with_pressure_meV_per_GPa": 49.8, "gap_slope_with_log_volume_eV": -10.0, "least_direct_gap_slope_with_log_volume_eV": -9.99, "hydrostatic_bulk_modulus_GPa": 201}, "measured": ["The measured bulk modulus is 197.4 GPa, at 293 K, by resonance of a sphere, on a single crystal (Suzuki et al., American Mineralogist, 2000).", "Crystals usually soften as they warm, so a modulus that is measured at room temperature tends to lie below the true one at 0 K.", "Measured: bulk modulus 197.9 GPa (spinel, 298 K, adiabatic, from single-crystal constants).", "Measured: bulk modulus 196.9 GPa (spinel).", "Measured: bulk modulus 193 GPa (normal spinel, literature compression study)."], "structure": {"origin_choice": 2, "cell": {"a": 8.084}, "sites": [["Mg", "8a", 0.125, 0.125, 0.125], ["Al", "16d", 0.5, 0.5, 0.5], ["O", "32e", 0.2636, 0.2636, 0.2636]], "relaxed_in": "r²SCAN", "starting_structure": "a measured one from the Crystallography Open Database"}, "ground_state": {"method": "r²SCAN", "program": "dft", "energy_above_hull_meV_per_atom": 0, "band_gap_eV": 6.2, "magnetic_order": "none"}, "notes_on_the_results": {"notes": ["With 2% less and more volume (steps of 0.02 in ln V), and the shape and atoms relaxed, the pressure changes by +4.18 and −3.85 GPa, which is a bulk modulus of 201 GPa.", "The r²SCAN gap changes by +202 meV when squeezed and by −199 meV when stretched, so dE/d ln V is −10.01 eV and dE/dP is 49.8 meV per GPa.", "The least direct gap changes by +201 meV when squeezed and by −198 meV when stretched, so its dE/d ln V is −9.99 eV and its dE/dP is 49.7 meV per GPa."]}, "run_times": {"this_property": ["r²SCAN relaxation in a fixed cell, 3 runs (14 atoms, 7×7×7 k-mesh): from 7 s (1 step) to 18 s (3 steps) on 4 vCPUs (Intel Xeon), summing to 43 s.", "r²SCAN single point with band energies, 3 runs (14 atoms, 4×4×4 k-mesh, bands at 24 k-points): 5 to 6 s each on 4 vCPUs, summing to 17 s.", "Together these used 4.0 vCPU-minutes."]}}